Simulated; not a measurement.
{"formula": "CsAgCrCl6", "space_group": "C2", "property": "magnetic ground state among collinear orders", "method": {"name": "r²SCAN+U+rVV10 (U = 1 eV on Cr)", "program": "dft", "known_error": "On oxides and halides with a U in our tests, it told rightly whether a magnet has a net moment or is an antiferromagnet in 158 of 184, missed measured ordered moments by 0.3 μB on average, and gave an order to 10 of 11 that really have none. Its competing phases and elements may have used any of our builds. Put on one zero, their energies agreed within 0.13 meV per atom in nine of ten, but about one magnetic run in fifty ended in another state."}, "notes": ["The moments are spins alone, and a site's is that within a sphere whose radius is about 0.4 of its atom's shortest bond.", "A label such as Cl1 counts that element's sites, in the structure's order."], "caution": "Some of these results are doubtful; see the notes after them.", "structure": {"cell": {"a": 6.648, "b": 10.768, "c": 7.695, "beta": 92.21}, "sites": [["Cs", "2a", 0, 0, 0], ["Ag", "2b", 0, 0.6877, 0.5], ["Cr", "2b", 0, 0.3504, 0.5], ["Cl", "4c", 0.1264, 0.5138, 0.6843], ["Cl", "4c", 0.1436, 0.2097, 0.6949], ["Cl", "4c", 0.2011, 0.8495, 0.6581]], "relaxed_in": "r²SCAN+U+rVV10 (U = 1 eV on Cr)", "starting_structure": "a calculated one from the Alexandria database"}, "values": {"magnetic_order": "antiferromagnetic", "kind_of_order_is_decided_in_this_method": true, "net_moment_μB_per_formula_unit": 0.0, "site_moments_μB": {"Ag": [0.38, -0.38], "Cr": [2.69, -2.69], "Cl1": [0.1, -0.1], "Cl3": [0.13, -0.13]}, "list_of_orders": [{"order": "the ground state's order (spins opposed in none of the Ag–Cr pairs at 3.63 Å, all at 3.77 Å and all of the Ag–Ag pairs at 7.68 Å)", "energy_meV_per_magnetic_atom": -16.7}, {"order": "spins opposed in none of the Ag–Cr pairs at 3.63 Å, all at 3.77 Å and none of the Ag–Ag pairs at 7.68 Å", "energy_meV_per_magnetic_atom": -16.6}, {"order": "spins opposed in all of the Ag–Cr pairs at 3.63 Å, all at 3.77 Å and all of the Ag–Ag pairs at 7.68 Å", "energy_meV_per_magnetic_atom": -14.3}, {"order": "Ag opposed to Cr (spins opposed in all of the Ag–Cr pairs at 3.63 Å, all at 3.77 Å and none of the Ag–Ag pairs at 7.68 Å)", "energy_meV_per_magnetic_atom": -14.3}, {"order": "parallel spins", "energy_meV_per_magnetic_atom": 0}]}, "ground_state": {"method": "r²SCAN+U+rVV10", "program": "dft", "energy_above_hull_meV_per_atom": 91}, "notes_on_the_results": {"notes": ["By their coarse meshes of k-points, the list's energies can be several meV off.", "Spins are parallel out to 3.63 Å, and opposed in all of the Ag–Cr pairs at 3.76 Å.", "This is the lowest state found from 15 collinear starts. The list's distances and energies, per Ag or Cr atom, are from rougher runs with fewer k-points, on the structure relaxed from parallel spins. With the two compared states relaxed and with the full k-points, this state lies 18.1 meV per Ag or Cr atom below parallel spins. The list leaves out further states, from −8.6 up.", "The crystal has moments on Ag, which has no U, and in our tests on such compounds the gap in r²SCAN+U+rVV10 was typically a third of HSE06's."]}}